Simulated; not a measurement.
{"formula": "ZrCuSi2", "space_group": "P4/nmm", "property": "pair of antisites", "of": {"defect": "Cu and Si on each other's sites", "charge": 0}, "method": {"name": "r²SCAN supercell, relaxed in a fixed cell", "program": "dft", "known_error": "It wasn't checked against measurement; in our tests larger cells changed it by up to 0.52 eV, and may change it by more where the two atoms aren't neighbours or leave their sites."}, "notes": ["Two nearby atoms of unlike elements, from among Cu, Si and Zr, were exchanged in a supercell of 64 atoms that repeats every 10.4 Å, and all atoms were relaxed in the fixed cell.", "An element's sites are numbered in the order in which the structure lists them."], "values": {"energy_to_exchange_two_nearby_atoms_eV": 1.22}, "structure": {"origin_choice": 2, "cell": {"a": 3.686, "c": 9.111}, "sites": [["Zr", "2c", 0.25, 0.25, 0.2652], ["Cu", "2a", 0.75, 0.25, 0], ["Si", "2b", 0.75, 0.25, 0.5], ["Si", "2c", 0.25, 0.25, 0.8342]], "relaxed_in": "r²SCAN", "starting_structure": "a calculated one from the Materials Project"}, "ground_state": {"method": "r²SCAN", "program": "dft", "energy_above_hull_meV_per_atom": 23, "magnetic_order": "none"}, "notes_on_the_results": {"notes": ["The cheapest pair is Cu–Si1 (4.56 Å), whose exchange takes 1.22 eV.", "The mean distance to the atoms that were nearest to each site goes from 2.49 to 2.52 Å with Si on Cu's site (4 Cu and 4 Si) and from 2.72 to 2.73 Å with Cu on Si1's site (4 Zr and 4 Si, which end at 2.58 to 2.88 Å).", "A learned potential (PET-OMat) gave DFT its first guesses, and found no other low minimum by pushing the atoms around this pair, leaving aside any in which it goes back. Also relaxed: Cu–Si2 (2.38 Å), 0.24 eV higher. That comparison is only on the relaxation's coarser k-points. Further pairs were relaxed only with that potential, which puts Si2–Zr (2.76 Å), Si1–Zr (2.82 Å) and Cu–Zr (3.04 Å) higher, though it can misrank them."]}, "run_times": {"this_property": ["The learned potential PET-OMat, relaxations of a supercell with an antisite pair (64 atoms, 5 defect positions): 40 s on 16 vCPUs (AMD EPYC).", "r²SCAN relaxation in a fixed cell, 3 runs (64 atoms, 16 k-points): from 23 s (5 steps) to 29 s (4 steps) on 16 vCPUs (AMD EPYC), summing to 78 s.", "r²SCAN single point, 5 runs (64 atoms): from 42 s (16 k-points, spin-polarised) to 98 s (144 k-points) on 16 vCPUs (AMD EPYC), summing to 4.8 min.", "r²SCAN single point, 2 runs (8 atoms): 7 s (128 k-points) and 14 s (1,152 k-points) on 4 vCPUs (AMD EPYC).", "Together these used 1.8 vCPU-hours.", "Its runs, timed or not, include those on the perfect crystal."]}}